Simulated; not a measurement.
{"series": "Core levels of the products of the adsorption of the monoaminosilanes on bare Pd(111)", "what_changes": "the amino group", "about": "These values are gathered from the members' own records, and the series may have further members that aren't given here. A pair of members is compared in the methods that have both. The methods disagree on it if two put it in opposite orders, each by more than any stated margin, and it's otherwise too close to tell if one is within that margin. Signs are counted likewise. A percentage is null where the mean size is within the margin. Agreement between methods doesn't show that they're right.", "quantities": [{"quantity": "Si 2p3/2 binding energy from the Fermi level, in eV", "methods_and_checks": ["Plane-wave PAW DFT in VASP 6.6.1, as the difference of total energies with and without a core hole, corrected on a surface for the hole's periodic images. Each functional takes the same structure, which r²SCAN+rVV10 in our DFT code relaxed, mostly from a learned potential's proposal. Each element's binding energies are tied to one measured line, so the functionals' agreement on their size shows little, and it's their changes between members that test them. The runs have a frozen core, and on our test molecules r²SCAN's 2p shifts of Al, Si, P and S were on average 6 to 7% larger than all-electron PySCF's, by up to 0.6 eV, and some metals' were off by as large a share or more. A small shift whose initial- and final-state parts nearly cancel can be off by a larger one. A member with unlike atoms of an element gives the sort that its note names. Unless the quantity names an element, that atom can be of another element from one member to the next, as the one that binds comes first. Outside metals each face has its own zero, its vacuum level, so a change of binding energy between faces includes that of their potentials, and spectra wouldn't show it as it stands. Members can differ in their site and coverage, and their own records have the known errors."], "members": [{"member": "SiH3(NiPr2)", "note": "2p3/2 of Si in C6H14NSi, bonded to N, and to 3 Pd of the surface; its sort is unchecked against measurements", "r²SCAN": 99.67, "RPBE": 99.71, "PBEsol": 99.79}, {"member": "SiH3(NSi2H6)", "note": "2p3/2 of Si in H6NSi3, bonded to 2 H and N, and to 3 Pd of the surface; its sort is unchecked against measurements", "r²SCAN": 100.16, "RPBE": 100.18, "PBEsol": 100.19}], "agreement": {"margin": 0.1, "all methods": {"on_each_member's_sign": {"agree": 2, "disagree": 0}, "on_each_pair's_order": {"agree": 1, "disagree": 0}}, "RPBE against r²SCAN": {"on_each_member's_sign": {"agree": 2, "disagree": 0}, "on_each_pair's_order": {"agree": 1, "disagree": 0}, "mean_difference": 0.03, "mean_absolute_difference_as_percent_of_the_mean_size": 0.0, "mean_absolute_difference_in_changes_between_members_as_percent_of_their_mean_size": 4.1}, "PBEsol against r²SCAN": {"on_each_member's_sign": {"agree": 2, "disagree": 0}, "on_each_pair's_order": {"agree": 1, "disagree": 0}, "mean_difference": 0.075, "mean_absolute_difference_as_percent_of_the_mean_size": 0.1, "mean_absolute_difference_in_changes_between_members_as_percent_of_their_mean_size": 18.4}}}, {"quantity": "shift of the named atom's line from the free molecule's, in eV", "methods_and_checks": ["Plane-wave PAW DFT in VASP 6.6.1, as the difference of total energies with and without a core hole, corrected on a surface for the hole's periodic images. Each functional takes the same structure, which r²SCAN+rVV10 in our DFT code relaxed, mostly from a learned potential's proposal. Each element's binding energies are tied to one measured line, so the functionals' agreement on their size shows little, and it's their changes between members that test them. The runs have a frozen core, and on our test molecules r²SCAN's 2p shifts of Al, Si, P and S were on average 6 to 7% larger than all-electron PySCF's, by up to 0.6 eV, and some metals' were off by as large a share or more. A small shift whose initial- and final-state parts nearly cancel can be off by a larger one. A member with unlike atoms of an element gives the sort that its note names. Unless the quantity names an element, that atom can be of another element from one member to the next, as the one that binds comes first. Outside metals each face has its own zero, its vacuum level, so a change of binding energy between faces includes that of their potentials, and spectra wouldn't show it as it stands. Members can differ in their site and coverage, and their own records have the known errors."], "members": [{"member": "SiH3(NiPr2)", "note": "2p3/2 of Si in C6H14NSi, bonded to N, and to 3 Pd of the surface; counted from free SiH3(NiPr2)'s Si bonded to 3 H and N; its sort is unchecked against measurements", "r²SCAN": -1.46, "RPBE": -1.56, "PBEsol": -1.2}, {"member": "SiH3(NSi2H6)", "note": "2p3/2 of Si in H6NSi3, bonded to 2 H and N, and to 3 Pd of the surface; counted from free SiH3(NSi2H6)'s Si bonded to 3 H and N; its sort is unchecked against measurements", "r²SCAN": -1.72, "RPBE": -1.82, "PBEsol": -1.52}], "agreement": {"margin": 0.1, "all methods": {"on_each_member's_sign": {"agree": 2, "disagree": 0}, "on_each_pair's_order": {"agree": 1, "disagree": 0}}, "RPBE against r²SCAN": {"on_each_member's_sign": {"agree": 2, "disagree": 0}, "on_each_pair's_order": {"agree": 1, "disagree": 0}, "mean_difference": -0.1, "mean_absolute_difference_as_percent_of_the_mean_size": 6.3, "mean_absolute_difference_in_changes_between_members_as_percent_of_their_mean_size": 0.0}, "PBEsol against r²SCAN": {"on_each_member's_sign": {"agree": 2, "disagree": 0}, "on_each_pair's_order": {"agree": 1, "disagree": 0}, "mean_difference": 0.23, "mean_absolute_difference_as_percent_of_the_mean_size": 14.5, "mean_absolute_difference_in_changes_between_members_as_percent_of_their_mean_size": 23.1}}}, {"quantity": "N 1s binding energy from the Fermi level, in eV", "methods_and_checks": ["Plane-wave PAW DFT in VASP 6.6.1, as the difference of total energies with and without a core hole, corrected on a surface for the hole's periodic images. Each functional takes the same structure, which r²SCAN+rVV10 in our DFT code relaxed, mostly from a learned potential's proposal. Each element's binding energies are tied to one measured line, so the functionals' agreement on their size shows little, and it's their changes between members that test them. The runs have a frozen core, and on our test molecules r²SCAN's 2p shifts of Al, Si, P and S were on average 6 to 7% larger than all-electron PySCF's, by up to 0.6 eV, and some metals' were off by as large a share or more. A small shift whose initial- and final-state parts nearly cancel can be off by a larger one. A member with unlike atoms of an element gives the sort that its note names. Unless the quantity names an element, that atom can be of another element from one member to the next, as the one that binds comes first. Outside metals each face has its own zero, its vacuum level, so a change of binding energy between faces includes that of their potentials, and spectra wouldn't show it as it stands. Members can differ in their site and coverage, and their own records have the known errors."], "members": [{"member": "SiH3(NiPr2)", "note": "1s of N in C6H14NSi, bonded to 2 C and Si; its sort is unchecked against measurements", "r²SCAN": 397.96, "RPBE": 398.0, "PBEsol": 398.08}, {"member": "SiH3(NSi2H6)", "note": "1s of N in H6NSi3, bonded to 3 Si, and to Pd of the surface; its sort is unchecked against measurements", "r²SCAN": 397.01, "RPBE": 397.06, "PBEsol": 397.23}], "agreement": {"margin": 0.1, "all methods": {"on_each_member's_sign": {"agree": 2, "disagree": 0}, "on_each_pair's_order": {"agree": 1, "disagree": 0}}, "RPBE against r²SCAN": {"on_each_member's_sign": {"agree": 2, "disagree": 0}, "on_each_pair's_order": {"agree": 1, "disagree": 0}, "mean_difference": 0.045, "mean_absolute_difference_as_percent_of_the_mean_size": 0.0, "mean_absolute_difference_in_changes_between_members_as_percent_of_their_mean_size": 1.1}, "PBEsol against r²SCAN": {"on_each_member's_sign": {"agree": 2, "disagree": 0}, "on_each_pair's_order": {"agree": 1, "disagree": 0}, "mean_difference": 0.17, "mean_absolute_difference_as_percent_of_the_mean_size": 0.0, "mean_absolute_difference_in_changes_between_members_as_percent_of_their_mean_size": 10.5}}}, {"quantity": "shift from the substrate's own line, of a surface atom that the species has changed, in eV", "methods_and_checks": ["Plane-wave PAW DFT in VASP 6.6.1, as the difference of total energies with and without a core hole, corrected on a surface for the hole's periodic images. Each functional takes the same structure, which r²SCAN+rVV10 in our DFT code relaxed, mostly from a learned potential's proposal. Each element's binding energies are tied to one measured line, so the functionals' agreement on their size shows little, and it's their changes between members that test them. The runs have a frozen core, and on our test molecules r²SCAN's 2p shifts of Al, Si, P and S were on average 6 to 7% larger than all-electron PySCF's, by up to 0.6 eV, and some metals' were off by as large a share or more. A small shift whose initial- and final-state parts nearly cancel can be off by a larger one. A member with unlike atoms of an element gives the sort that its note names. Unless the quantity names an element, that atom can be of another element from one member to the next, as the one that binds comes first. Outside metals each face has its own zero, its vacuum level, so a change of binding energy between faces includes that of their potentials, and spectra wouldn't show it as it stands. Members can differ in their site and coverage, and their own records have the known errors."], "members": [{"member": "SiH3(NiPr2)", "note": "3d5/2 of surface Pd bonded to H and 9 Pd, and to Si of the species; its sort is unchecked against measurements", "r²SCAN": 0.98, "RPBE": 0.88, "PBEsol": 0.82}, {"member": "SiH3(NSi2H6)", "note": "3d5/2 of surface Pd bonded to 9 Pd, and to N and 3 Si of the species; its sort is unchecked against measurements", "r²SCAN": 0.41, "RPBE": 0.4, "PBEsol": 0.37}], "agreement": {"margin": 0.1, "all methods": {"on_each_member's_sign": {"agree": 2, "disagree": 0}, "on_each_pair's_order": {"agree": 1, "disagree": 0}}, "RPBE against r²SCAN": {"on_each_member's_sign": {"agree": 2, "disagree": 0}, "on_each_pair's_order": {"agree": 1, "disagree": 0}, "mean_difference": -0.055, "mean_absolute_difference_as_percent_of_the_mean_size": 7.9, "mean_absolute_difference_in_changes_between_members_as_percent_of_their_mean_size": 15.8}, "PBEsol against r²SCAN": {"on_each_member's_sign": {"agree": 2, "disagree": 0}, "on_each_pair's_order": {"agree": 1, "disagree": 0}, "mean_difference": -0.1, "mean_absolute_difference_as_percent_of_the_mean_size": 14.4, "mean_absolute_difference_in_changes_between_members_as_percent_of_their_mean_size": 21.1}}}]}